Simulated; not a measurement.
{"formula": "Sr2Pd2Ge", "space_group": "Fdd2", "property": "surface energy and work function", "of": {"face": "(1 0 0)", "terminations": ["half a plane of Ge, with Sr at 0.86 Å beneath it as cut", "half a plane of Ge, with SrPd at 0.90 Å, SrPd at 1.69 Å, Ge at 2.59 Å and SrPd at 3.49 Å beneath it as cut"]}, "method": {"name": "r²SCAN on a slab", "program": "dft", "known_error": "In our r²SCAN tests, work functions were 0.2 eV too low on average and up to 0.7 (37 faces of 16 crystals), and five elements' mean surface energies within 21% of measurement; compounds' are untested."}, "notes": ["The surface stress is rough: in our test on one face of a metal, it went from 0.8 to 1.9 N/m with the mesh and the thickness.", "The cut leaves half of one plane on each side, and a face that ends in a whole plane can have very different values.", "The slab's two sides differ, so its energy and stress are their means, and any pair of numbers is in the order of the terminations.", "The slab is bare and stoichiometric. A learned potential (PET-OMat) chose its cut and starting positions, from which r²SCAN relaxed it, with its middle held. A reconstruction may have been missed, and no other thickness was tried."], "structure": {"cell": {"a": 10.353, "b": 15.76, "c": 5.863}, "sites": [["Sr", "16b", 0.0834, 0.2025, 0], ["Pd", "16b", 0.0911, 0.1268, 0.4974], ["Ge", "8a", 0, 0, 0.2716]], "relaxed_in": "r²SCAN", "starting_structure": "a calculated one, made by putting other elements into a structure from the Materials Project or the Crystallography Open Database and relaxing it with the learned potential PET-OMat", "slab": {"atoms": 60, "thickness_A": 15.5, "surface_cell": {"a": 8.41, "b": 11.73, "gamma": 69.6}}}, "values": {"mean_surface_energy_J_per_m2": 0.85, "work_function_eV": [2.95, 2.97], "mean_tensile_surface_stress_averaged_over_directions_N_per_m": 1.0, "outer_atoms_move_out_from_slab_middle_A": [{"Ge": -0.38}, {"Ge": -0.39}]}, "ground_state": {"method": "r²SCAN", "program": "dft", "energy_above_hull_meV_per_atom": 0, "magnetic_order": "none"}, "notes_on_the_results": {"notes": ["The cut breaks 13.0 Sr–Ge (3.38 to 3.67 Å), 13.0 Sr–Pd (3.16 to 3.30 Å), 10.8 Sr–Sr (3.72 to 3.85 Å), 4.3 Pd–Ge (2.55 to 2.58 Å) and 4.3 Pd–Pd (2.98 Å) bonds per nm², for the two new faces together.", "Another cut of this face gives 0.86 J/m², as the mean of its two sides.", "Another cut of this face gives 0.85 J/m²."]}, "run_times": {"this_property": ["The learned potential PET-OMat, first guess at the structure, which DFT may not use (10 atoms): 7 s on 4 vCPUs (AMD EPYC).", "The learned potential PET-OMat, screening and relaxations of candidate slabs, 3 runs (at most 112 atoms): from 40 s (1 face) to 2.7 min (13 faces) on 16 vCPUs, summing to 4.1 min.", "r²SCAN relaxation in a fixed cell, 2 runs (cell with vacuum): 7 s (30 atoms, 35 k-points, 5 steps) and 12 s (60 atoms, 20 k-points, 6 steps) on one H100 GPU.", "r²SCAN relaxation in a fixed cell, 5 runs (cell with vacuum, 5 steps): from 90 s (20 atoms, 49 k-points) to 6.3 min (60 atoms, 20 k-points) on 16 vCPUs (Intel Xeon), summing to 18 min.", "r²SCAN single point, 13 runs: from 41 s (10 atoms, 980 k-points) to 5.8 min (60 atoms, 40 k-points, cell with vacuum) on 16 vCPUs, summing to 34 min.", "r²SCAN single point (10 atoms, 910 k-points): 3.0 min on 4 vCPUs (AMD EPYC 9R45).", "Together these used 15 vCPU-hours and 19 s of an H100.", "These runs were for 7 cuts of its faces together."]}}